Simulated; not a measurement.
{"title": "Co-reactant's ligand exchange, on α-cristobalite SiO₂(101) with 4.9 single silanols per nm²: first SiMeCl₃ binds at O–H and loses Cl as HCl; and in this step H₂O replaces the grafted group's Cl with OH, releasing HCl, helped by one NH₃ from the gas, which leaves bound to the hydrogen halide", "sort": "co-reactant's ligand exchange", "process": "Steps of this sort occur in a co-reactant's half-cycle of atomic layer deposition. These molecules and this surface are one of many combinations that were calculated for comparison, and need not be a working process.", "equation": "O–SiMeCl₂* + H₂O + NH₃ → O–SiMeCl(OH)* + NH₃·HCl", "notation": "A star marks what is bound to the surface. The atoms before a grafted atom count the surface's hydrogens that its ligands have taken, and it may be bonded to more. Me is methyl. Energies from the gas include the helping molecule's own adsorption.", "surface": "α-cristobalite SiO₂(101) with 4.9 single silanols per nm², carrying the product of O–H* + SiMeCl₃ → O–SiMeCl₂* + HCl. Its Si atom is bonded to one O of the face's own", "molecules": ["SiMeCl₃, trichloro(methyl)silane", "H₂O, water", "NH₃, ammonia"], "series": [{"series": "on α-cristobalite SiO₂(101) with 4.9 single silanols per nm²: first a precursor of Si binds at O–H and loses Cl as HCl; and in this step H₂O replaces the grafted group's Cl with OH, releasing HCl, helped by one NH₃ from the gas, which leaves bound to the hydrogen halide", "what_changes": "the rest of the precursor", "here": "SiMeCl₃"}, {"series": "on α-cristobalite SiO₂(101) with 4.9 single silanols per nm²: first SiMeCl₃ binds at O–H and loses Cl as HCl; and in this step H₂O replaces the grafted group's Cl with OH, releasing HCl, with or without a helper, whose own adsorption counts in energies from the gas", "what_changes": "the helping molecule", "here": "one NH₃ from the gas, which leaves bound to the hydrogen halide"}], "method": {"slab": "The slab was cut from the bulk crystal, with two sheets of tetrahedra. Its lowest layers are held at the bulk's places, and their cut bonds are capped with H. Its top was annealed with the learned potential PET-MAD-S 1.6, and r²SCAN+rVV10 then chose among several forms. The cell has r²SCAN+rVV10's own lattice constants. For this record DFT relaxed all but the 40 held atoms of the slab's 118 (Si₃₃CH₁₈O₆₄Cl₂), in a periodic cell of 12.86 by 12.86 Å at 99° (1.63 nm²) that is 25 Å high. Any DFT that went into making the slab beforehand, as for its lattice constants, was done in our DFT code, another plane-wave PAW code.", "dft": "Plane-wave PAW DFT in VASP 6.6.1, with a cutoff of 500 eV, the Γ point alone, Gaussian smearing of 0.01 eV and a dipole correction. Each gas is one molecule in a box, at the same cutoff. The PAW datasets are VASP's C_GW_new, Cl_h, H_GW, N_GW_new, O_GW_new and Si, whose projectors are applied in real space on slabs. Structures were converged on r²SCAN+rVV10's own forces, to 0.03 eV/Å unless a doubt says otherwise, by our optimiser, in which a learned potential only chooses the next point. Each energy is then a single point from a fresh start, with its total moment held at a whole number. Where a closed shell on a slab had orbitals that polarise easily, or a narrow gap, a start with opposed moments was tried too, and a triplet if that won, if the gap was narrow or, in r²SCAN+rVV10, if one atom had filled and empty levels close together. A molecule with a small gap was tried at other total moments. Other methods began from r²SCAN+rVV10's moments, and on a slab kept an open shell's total. The lowest state is given, and that search can miss a lower one. The values in HSE06-D3(BJ), rev-vdW-DF2 and RPBE are such single points on r²SCAN+rVV10's structures, and not those methods' own minima or saddles. RPBE has no dispersion term, so can put a state that dispersion binds, as it does a large adsorbed molecule, far too high. Short launches in RPBE start each run, seed its spins, and print the charges of r²SCAN+rVV10's orbitals, which they then hold still. Their energies and forces, of which VASP can warn, aren't used.", "search": "Paths were searched with the potential PET-MAD (PET-MAD-S 1.6, learned from r²SCAN without spin), with D3(BJ) added. From 2 choices of reacting atoms it relaxed 288 poses with the bonds half made, tried to climb from 51 of them to saddles, and drove the bonds from 20 other starts, and found 19 paths, repeats included. A second learned potential made 187 further searches for saddles and relaxed 200 poses of the adsorbed gas. 6 of the lowest paths were then tried in DFT. The record gives one that runs downhill from the gas if there is one, and otherwise the lowest, preferring those without side reactions. Each saddle has a negative curvature in DFT, and was followed down on both sides. A lower path, or another reaction altogether, may exist. Any barrier between the gas and the path's start wasn't searched for in DFT.", "clusters": "A value “on a cluster” is the slab's in HSE06-D3(BJ), plus the named method's less HSE06-D3(BJ)'s on CH9Cl2NO2Si, which is cut from each structure around the reacting atoms, with H on its 1 cut bonds. A gas is its own cluster. Those runs are PySCF's, all-electron and scalar-relativistic (X2C), with density fitting and no counterpoise correction. The functionals are in x2c-TZVPPall with added diffuse functions, and the VV10 and rVV10 terms are evaluated on densities that were converged without them. CCSD(T) is on restricted Hartree–Fock orbitals in x2c-TZVPPall, with a frozen core, and without the empty natural orbitals that MP2 and HSE06 hardly fill. MP2 adds those orbitals and the step to x2c-QZVPPall with diffuse functions, without extrapolating. Whatever the cluster leaves out, such as most of a molecule's binding by dispersion, stays the hybrid's. As a test of the cut, the change from r²SCAN+rVV10 to HSE06-D3(BJ) in the reaction energy differs by 0.00 eV between cluster and slab, or 1% of that value. In six other cases, ωB97M-V's values on a cluster lay a mean 0.07 eV (6%) from its values on the whole slab in our DFT code, mostly binding more, and 0.19 eV (25%) for one adsorption.", "zero_point_terms": "They are harmonic, from the vibrations of 15 atoms at and around the reacting bonds, with all the others held. Each is for r²SCAN+rVV10's own states, and needn't suit a method whose value is between others. DFT's are from central differences of 0.03 Å, which soften the turning of an X–H, so that a free H₂'s or HF's reads up to about 200i cm⁻¹. "}, "known_errors": ["This sort of step missed our check against measurements. Against 4 measured apparent activation energies, of silanes with silica's OH and of water with Al–CH₃, with zero-point terms added, r²SCAN+rVV10 was off by 0.27 eV on average (31% of their mean size), and too low in 2. On the same structures the error was 0.26 eV (30%) in HSE06-D3(BJ), 0.28 eV (33%) in rev-vdW-DF2, 0.48 eV (56%) in RPBE. Of 5 differences over 0.3 eV between those cases, r²SCAN+rVV10 had the right sign in 3, and was off by 0.45 eV (55%) on average. One reference was measured in supercritical CO₂, and one is our slope through two measured rates. No barrier of a metal precursor, or on a nitride, was checked. As a rough test of energies, one molecule's ligand exchanges in r²SCAN+rVV10 released this share of a whole cycle's measured heat, which includes the film's condensation: 72% for Al₂O₃. These checks, and any counts of repeated searches, are from calculations in our DFT code, another code. On our DFT code's structures for 81 cases, VASP's barriers and energies differed from that code's by a mean 0.016 eV in r²SCAN+rVV10 (1.4% of their mean size), by 0.009 eV or less in HSE06-D3(BJ) and RPBE (under 1%), and by 0.031 eV in rev-vdW-DF2 (3%). In the 38 quickest of 64 cases that were repeated whole, r²SCAN+rVV10's values differed by a median 0.013 eV (1%). But three of those searches ended with another path or site, and had values up to fourfold, or 1.5 eV, apart.", "In 97 random steps of this kind, searched with one potential, a second search with twice the tries found a path more than 0.1 eV lower, or one with no barrier, in 16, where barriers averaged 0.9 eV. Three slower ones hadn't ended, and neither search can find a mechanism that wasn't among its routes.", "In our DFT code, a finer k-mesh moved barriers and reaction energies by under 0.01 eV on average (under 1%), and by 0.17 eV at most.", "Energies are electronic ones, extrapolated to no smearing, with no zero-point, thermal or entropy terms and no spin–orbit coupling. They hold for this slab and coverage, and the slab's size wasn't varied for this case."], "doubts": ["Some of these results are doubtful; see the notes after them."], "reacting_bonds": {"site_and_mechanism": "at the grafted Si, with NH₃ taking the proton", "bonds_to_form": ["Si112–O119"], "bonds_to_break": ["O119–H120", "Si112–Cl117"], "pairs_that_the_search_drew_together": ["H120–N122", "H120–Cl117"]}, "outcome": "One saddle was found on the path. The path's largest rise is from the path's end to the products apart.", "values": [{"quantity": "barrier, for a later part of the step", "definition": "The energy of the saddle less that of the adsorbed complex. The path itself starts 0.05 eV above the latter, and no barrier between those two was calculated.", "eV": {"r²SCAN+rVV10": 0.42, "CCSD(T) on a cluster": 0.48, "HSE06-D3(BJ)": 0.45, "rev-vdW-DF2": 0.43, "RPBE": 0.66, "ωB97M-V on a cluster": 0.4}, "agreement": "The slab's 3 methods with dispersion span 0.03 eV, or 7% of r²SCAN+rVV10's value.", "zero_point_term_to_add_eV": {"r²SCAN+rVV10": 0.09}}, {"quantity": "saddle's energy from the gas, for a later part of the step", "definition": "The energy of the saddle less that of the reactants apart. It's negative where the saddle lies below the gas's level.", "eV": {"r²SCAN+rVV10": -0.95, "CCSD(T) on a cluster": -0.71, "HSE06-D3(BJ)": -0.82, "rev-vdW-DF2": -0.85, "RPBE": 0.16, "ωB97M-V on a cluster": -0.79}, "agreement": "The slab's 3 methods with dispersion agree on the sign, and span 0.13 eV, or 14% of r²SCAN+rVV10's value. RPBE, without dispersion, has the opposite sign to r²SCAN+rVV10.", "zero_point_term_to_add_eV": {"r²SCAN+rVV10": 0.26}}, {"quantity": "reverse barrier, for a part of the step", "definition": "The energy of the saddle less that of the path's end.", "eV": {"r²SCAN+rVV10": 1.07, "CCSD(T) on a cluster": 1.08, "HSE06-D3(BJ)": 1.09, "rev-vdW-DF2": 1.03, "RPBE": 1.22, "ωB97M-V on a cluster": 1.05}, "agreement": "The slab's 3 methods with dispersion span 0.06 eV, or 6% of r²SCAN+rVV10's value.", "zero_point_term_to_add_eV": {"r²SCAN+rVV10": 0.01}}, {"quantity": "largest rise", "definition": "Each method's own largest rise from one state to a later one, between the reactants and the products, among the states that it calculated. In r²SCAN+rVV10 it's from the path's end to the products apart.", "eV": {"r²SCAN+rVV10": 1.64, "CCSD(T) on a cluster": 1.56, "HSE06-D3(BJ)": 1.61, "rev-vdW-DF2": 1.56, "RPBE": 0.77, "ωB97M-V on a cluster": 1.59}, "agreement": "The slab's 3 methods with dispersion span 0.08 eV, or 5% of r²SCAN+rVV10's value.", "zero_point_term_to_add_eV": {"r²SCAN+rVV10": -0.22}}, {"quantity": "adsorption energy", "definition": "The energy of the adsorbed complex less that of the reactants apart. It's negative where the gas binds, before it reacts. Only places near the reacting sites were searched.", "eV": {"r²SCAN+rVV10": -1.38, "CCSD(T) on a cluster": -1.18, "HSE06-D3(BJ)": -1.27, "rev-vdW-DF2": -1.28, "RPBE": -0.5, "ωB97M-V on a cluster": -1.2}, "agreement": "The slab's 3 methods with dispersion agree on the sign, and span 0.11 eV, or 8% of r²SCAN+rVV10's value. RPBE, without dispersion, has the same sign as r²SCAN+rVV10.", "zero_point_term_to_add_eV": {"r²SCAN+rVV10": 0.17}}, {"quantity": "reaction energy", "definition": "The energy of the products apart less that of the reactants apart. It's negative where the step releases energy. The surface after was relaxed from this path's end, and may not be in its lowest form.", "eV": {"r²SCAN+rVV10": -0.39, "CCSD(T) on a cluster": -0.23, "HSE06-D3(BJ)": -0.31, "rev-vdW-DF2": -0.33, "RPBE": -0.29, "ωB97M-V on a cluster": -0.25}, "agreement": "The slab's 3 methods with dispersion agree on the sign, and span 0.08 eV, or 21% of r²SCAN+rVV10's value. RPBE, without dispersion, has the same sign as r²SCAN+rVV10.", "zero_point_term_to_add_eV": {"r²SCAN+rVV10": 0.03}}, {"quantity": "reaction energy to the lowest product found", "definition": "The same equation's energy, to the lowest product of a separate search over sites and conformers, which a learned potential proposed and DFT relaxed. No path to that product was calculated. This case's series take this value. Its route or site, before it relaxed: at the grafted Si, with NH₃ taking the proton. In it Si112 is bonded to O98, O119, C113 and Cl117; O119 is bonded to H121 and Si112.", "eV": {"r²SCAN+rVV10": -0.85, "HSE06-D3(BJ)": -0.71, "rev-vdW-DF2": -0.76, "RPBE": -0.56}, "agreement": "The slab's 3 methods with dispersion agree on the sign, and span 0.14 eV, or 16% of r²SCAN+rVV10's value. RPBE, without dispersion, has the same sign as r²SCAN+rVV10."}, {"quantity": "reaction energy before anything leaves", "definition": "The energy of the path's end less that of the reactants apart.", "eV": {"r²SCAN+rVV10": -2.03, "CCSD(T) on a cluster": -1.79, "HSE06-D3(BJ)": -1.91, "rev-vdW-DF2": -1.88, "RPBE": -1.07, "ωB97M-V on a cluster": -1.84}, "agreement": "The slab's 3 methods with dispersion agree on the sign, and span 0.15 eV, or 7% of r²SCAN+rVV10's value. RPBE, without dispersion, has the same sign as r²SCAN+rVV10.", "zero_point_term_to_add_eV": {"r²SCAN+rVV10": 0.25}}, {"quantity": "desorption energy of what leaves", "definition": "The energy of the products apart less that of the path's end. It includes the surface's relaxation afterwards, and no barrier to it was searched for.", "eV": {"r²SCAN+rVV10": 1.64, "CCSD(T) on a cluster": 1.56, "HSE06-D3(BJ)": 1.61, "rev-vdW-DF2": 1.56, "RPBE": 0.77, "ωB97M-V on a cluster": 1.59}, "agreement": "The slab's 3 methods with dispersion agree on the sign, and span 0.08 eV, or 5% of r²SCAN+rVV10's value. RPBE, without dispersion, has the same sign as r²SCAN+rVV10.", "zero_point_term_to_add_eV": {"r²SCAN+rVV10": -0.22}}], "notes": ["No rate is given, since the barrier or the vibrations that were calculated don't support one.", "HSE06-D3(BJ)'s exact exchange is on VASP's coarser grid (PRECFOCK = Fast). "], "states": {"about": "All of these are r²SCAN+rVV10's, unless a key names another method. An atom's number is its place in the cell, and a bonded neighbour is any atom within about 1.3 times the sum of the covalent radii, which at a saddle can be a mere contact. Energies count from the surface before the step, with any arriving gas far away. An imaginary wavenumber is from DFT's curvature along a direction that the optimiser's model gave, so its size is roughly a lower limit. Stiff vibrations are the harmonic ones above 1300 cm⁻¹, of the atoms around the reacting bonds alone. A slab's gap and edges are those of the whole thin slab at its k-points, surface states and underside included, so they aren't the material's own. Where a molecule has no bound empty level, its LUMO is a state of its box. The dipole is the whole cell's, and is positive where its positive end is on top. Bader's charges are from VASP's smooth valence density, in basins that critic2 found, and in tests lay up to 0.23 e from those of our DFT code (about 6% of Si's, and 10% of H's). ", "in_order": [{"state": "the surface before the step", "is": "a minimum", "lengths_Å": {"Si112–Cl117": 2.03}, "stiff_vibrations_per_cm": [1429, 1435, 3024, 3104, 3130], "bonded_neighbours_Å": {"Si112": "O98 1.61, C113 1.83, Cl117 2.03, Cl118 2.08", "Cl117": "Si112 2.03"}, "bader_charges_e": {"Si112": 2.95, "Cl117": -0.75}, "gap_eV": {"r²SCAN+rVV10": 6.59, "HSE06-D3(BJ)": 7.64}, "band_edges_from_the_vacuum_eV": {"r²SCAN+rVV10": {"highest_filled": -7.94, "lowest_empty": -1.35}, "HSE06-D3(BJ)": {"highest_filled": -8.87, "lowest_empty": -1.22}}, "dipole_e_Å": 0.12}, {"state": "the first arriving gas", "is": "a molecule of H₂O", "lengths_Å": {"O119–H120": 0.96}, "stiff_vibrations_per_cm": [1629, 3778, 3882], "bonded_neighbours_Å": {"O119": "H120 0.96, H121 0.96", "H120": "O119 0.96"}, "bader_charges_e": {"O119": -1.25, "H120": 0.62}, "homo_lumo_gap_eV": {"r²SCAN+rVV10": 7.19, "HSE06-D3(BJ)": 7.95}}, {"state": "the second arriving gas", "is": "a molecule of NH₃", "stiff_vibrations_per_cm": [1663, 1665, 3449, 3570, 3574], "bonded_neighbours_Å": {"N122": "H124 1.01, H123 1.01, H125 1.01"}, "bader_charges_e": {"N122": -1.23}, "homo_lumo_gap_eV": {"r²SCAN+rVV10": 6.21, "HSE06-D3(BJ)": 6.75}}, {"state": "the adsorbed complex", "is": "a minimum off the path, the lowest that was found with the gas whole, which may lie at another site", "energy_eV": -1.38, "lengths_Å": {"O119–H120": 1.05, "H120–N122": 1.59, "O119–H108": 1.81, "O119–H110": 1.86}, "bonded_neighbours_Å": {"H108": "O104 0.98", "H110": "O106 0.97", "O119": "H121 0.96, H120 1.05", "H120": "O119 1.05", "N122": "H125 1.02, H123 1.02, H124 1.02"}, "bader_charges_e": {"H108": 0.68, "H110": 0.69, "O119": -1.34, "H120": 0.66, "N122": -1.28, "sum over the atoms from the gas": 0.07}, "gap_eV": {"r²SCAN+rVV10": 6.54, "HSE06-D3(BJ)": 7.48}, "dipole_e_Å": 0.36}, {"state": "the path's start", "is": "a minimum", "energy_eV": -1.32, "lengths_Å": {"Si112–O119": 1.73, "O119–H120": 1.57, "Si112–Cl117": 2.1, "H120–N122": 1.08, "H120–Cl117": 2.72}}, {"state": "the saddle", "is": "a saddle", "energy_eV": -0.95, "lengths_Å": {"Si112–O119": 1.74, "O119–H120": 1.58, "Si112–Cl117": 2.31, "H120–N122": 1.08, "H120–Cl117": 2.67}, "angles_deg": {"H120–O119–Si112": 131, "Cl117–Si112–O119": 81}, "bonded_neighbours_Å": {"Si112": "O98 1.64, O119 1.74, C113 1.88, Cl118 2.22, Cl117 2.31", "Cl117": "Si112 2.31", "O119": "H121 0.96, Si112 1.74", "H120": "N122 1.08", "N122": "H125 1.02, H123 1.02, H124 1.03, H120 1.08"}, "bader_charges_e": {"Si112": 2.99, "Cl117": -0.75, "O119": -1.44, "H120": 0.6, "N122": -1.34}, "gap_eV": {"r²SCAN+rVV10": 5.28, "HSE06-D3(BJ)": 6.0}, "dipole_e_Å": 0.12}, {"state": "the path's end", "is": "a minimum", "energy_eV": -2.03, "lengths_Å": {"Si112–O119": 1.63, "O119–H120": 1.87, "Si112–Cl117": 4.03, "H120–N122": 1.03, "H120–Cl117": 3.19}, "bonded_neighbours_Å": {"Si112": "O98 1.63, O119 1.63, C113 1.83, Cl118 2.07", "Cl117": "none", "O119": "H121 1.00, Si112 1.63", "H120": "N122 1.03", "N122": "H124 1.02, H123 1.03, H120 1.03, H125 1.05"}, "bader_charges_e": {"Si112": 3.04, "Cl117": -0.74, "O119": -1.5, "H120": 0.55, "N122": -1.36}, "gap_eV": {"r²SCAN+rVV10": 5.73, "HSE06-D3(BJ)": 6.44}, "dipole_e_Å": 0.01}, {"state": "the surface after the step", "is": "a minimum", "lengths_Å": {"Si112–O119": 1.62}, "stiff_vibrations_per_cm": [1435, 1438, 3029, 3110, 3126, 3865], "bonded_neighbours_Å": {"Si112": "O119 1.62, O98 1.63, C113 1.83, Cl118 2.08", "O119": "H121 0.96, Si112 1.62"}, "bader_charges_e": {"Si112": 3.04, "O119": -1.45}, "gap_eV": {"r²SCAN+rVV10": 6.44, "HSE06-D3(BJ)": 7.39}, "band_edges_from_the_vacuum_eV": {"r²SCAN+rVV10": {"highest_filled": -7.95, "lowest_empty": -1.51}, "HSE06-D3(BJ)": {"highest_filled": -8.87, "lowest_empty": -1.48}}, "dipole_e_Å": 0.11}, {"state": "the leaving gas", "is": "a molecule of NH₄Cl", "lengths_Å": {"H120–N122": 1.58, "H120–Cl117": 1.38}, "stiff_vibrations_per_cm": [1653, 1655, 1725, 3458, 3586, 3589], "bonded_neighbours_Å": {"Cl117": "H120 1.38", "H120": "Cl117 1.38", "N122": "H124 1.01, H123 1.01, H125 1.01"}, "bader_charges_e": {"Cl117": -0.56, "H120": 0.43, "N122": -1.22}, "homo_lumo_gap_eV": {"r²SCAN+rVV10": 6.24, "HSE06-D3(BJ)": 6.59}}]}, "structures": {"about": "Positions in Å of the reacting groups and the atoms that hold them, with the vacuum along +z. The slab is periodic in its plane, so two bonded atoms may be printed a cell apart. The minima and saddles are r²SCAN+rVV10's.", "the path's start": "O98 1.24 11.24 13.81; Si112 0.81 11.02 15.38; C113 1.84 9.87 16.40; Cl117 -0.32 12.52 16.32; Cl118 2.73 12.73 15.80; O119 -0.63 10.10 15.14; H120 -2.07 10.71 15.28; H121 -0.53 9.28 14.63; N122 -3.04 11.14 15.44; H123 -3.11 11.99 14.87; H124 -3.75 10.45 15.17; H125 -3.13 11.40 16.42", "the saddle": "O98 1.27 11.25 13.76; Si112 0.99 10.85 15.33; C113 1.88 9.24 15.74; Cl117 -0.27 12.70 15.91; Cl118 2.64 12.01 16.26; O119 -0.58 10.12 15.34; H120 -2.02 10.75 15.39; H121 -0.53 9.16 15.26; N122 -3.02 11.14 15.46; H123 -3.11 11.95 14.84; H124 -3.68 10.40 15.20; H125 -3.19 11.45 16.42", "the path's end": "O98 1.39 11.10 13.93; Si112 1.54 10.63 15.48; C113 2.09 8.89 15.65; Cl117 -1.23 13.49 16.13; Cl118 2.87 11.95 16.35; O119 0.13 10.83 16.26; H120 -1.65 10.34 15.94; H121 -0.18 11.77 16.33; N122 -2.54 10.76 15.63; H123 -2.66 10.57 14.62; H124 -3.33 10.38 16.13; H125 -2.40 11.79 15.79"}, "notes_on_the_results": {"doubts": ["At the path's start O119–H120 parted already. No saddle was located for that, and one may lie higher."]}, "run_times": ["search for the lowest product with the learned potential PET-MAD and D3(BJ), 2 runs (120 to 125 atoms): 400 to 657 s each on 16 vCPUs (AMD EPYC).", "first guesses at the step's saddles with the learned potential PET-MAD and D3(BJ), 2 runs (120 to 125 atoms): 354 to 460 s each on 16 vCPUs (AMD EPYC, Intel Xeon).", "relaxations with a learned potential, and not DFT, 3 runs (118 to 125 atoms): 36 to 82 s each on one shared H100.", "checks of the proposed structures with the learned potential PET-MAD and D3(BJ), 3 runs (120 to 125 atoms): 47 to 342 s each on 8 vCPUs (AMD EPYC, Intel Xeon).", "search for the step's paths with the learned potential PET-MAD and D3(BJ) (125 atoms): 12,498 s on 16 vCPUs (AMD EPYC).", "searches for saddles and their ends with a learned potential, and not DFT, 3 runs (125 atoms): 31 to 370 s each on one shared H100.", "single points of a molecule or a capped cluster in HSE06-D3(BJ), ωB97M-V, r²SCAN+rVV10, in a triple-zeta basis, in PySCF, 8 runs (3 to 16 atoms): 7 to 118 s each on 8 vCPUs (AMD EPYC, Intel Xeon).", "CCSD(T) of a molecule or a capped cluster in a triple-zeta basis, with MP2 in a quadruple-zeta one, in PySCF, 5 runs (3 to 10 atoms): 7 to 46 s each on 8 vCPUs (AMD EPYC, Intel Xeon).", "CCSD(T) of a molecule or a capped cluster in a triple-zeta basis, with MP2 in a quadruple-zeta one, in PySCF, 3 runs (16 atoms): 203 to 259 s each on 16 vCPUs (AMD EPYC, Intel Xeon)."]}